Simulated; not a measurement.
{"formula": "KVS2", "space_group": "C2/c", "property": "electric field gradients and quadrupole couplings", "method": {"name": "r²SCAN+rVV10", "program": "dft", "known_error": "In our tests on 74 crystals, none a known magnet or with a U, 83 quadrupole couplings lay typically 10% from the measured ones, but small ones can be far off, and in four salts with nearly degenerate d orbitals Fe's Mössbauer splittings were mostly 1.6 to 3 times too large."}, "notes": ["The gradients are for atoms at rest. Vzz is the tensor's principal value of largest size. A coupling is the size of eQVzz/h, for the isotope's tabulated quadrupole moment Q (Stone, IAEA, INDC(NDS)-0833, 2021). A site's number counts its element's sites in the structure's order.", "The gradients are those of the magnetic state, whose order, uneven filling of the orbitals or slight distortion can give a site a gradient or an asymmetry that the structure's symmetry forbids. Where it makes a site's atoms differ, the largest is given. An NQR line leaves out the hyperfine field of that order, which would split it.", "The remaining notes are on the crystal's structure and ground state.", "Without a U, the gap in r²SCAN+rVV10 of a compound with moments on an open d shell can be several times too narrow.", "r²SCAN+rVV10 can choose the wrong magnetic order, or give one to a crystal that really has none."], "values": {"sites": {"K": {"Vzz_1e21_V_per_m2": 0.9, "asymmetry": 0.1, "isotope": "39K", "quadrupole_coupling_size_MHz": 1.31, "highest_NQR_line_MHz": 0.658}, "V1": {"Vzz_1e21_V_per_m2": 4.22, "asymmetry": 0.21, "Vzz_axis": "at 41° to its shortest bond (to S)", "isotope": "51V", "quadrupole_coupling_size_MHz": 5.31, "highest_NQR_line_MHz": 1.13}, "V2": {"Vzz_1e21_V_per_m2": 6.18, "asymmetry": 0.77, "Vzz_axis": "at 40° to its shortest bond (to S)", "isotope": "51V", "quadrupole_coupling_size_MHz": 7.77, "highest_NQR_line_MHz": 1.56}, "S1": {"Vzz_1e21_V_per_m2": -2.88, "asymmetry": 0.26, "isotope": "33S", "quadrupole_coupling_size_MHz": 4.84, "highest_NQR_line_MHz": 2.45}, "S2": {"Vzz_1e21_V_per_m2": 2.65, "asymmetry": 0.54, "isotope": "33S", "quadrupole_coupling_size_MHz": 4.45, "highest_NQR_line_MHz": 2.33}}}, "structure": {"cell": {"a": 12.747, "b": 5.666, "c": 12.885, "beta": 119.28}, "sites": [["K", "8f", 0.1845, 0.113, 0.1045], ["V", "4e", 0, 0.3647, 0.25], ["V", "4e", 0, 0.8798, 0.25], ["S", "8f", 0.036, 0.372, 0.6381], ["S", "8f", 0.1583, 0.1175, 0.3532]], "relaxed_in": "r²SCAN+rVV10", "starting_structure": "a calculated one, made by putting other elements into a structure from the Materials Project or the Crystallography Open Database and relaxing it with the learned potential PET-OMat"}, "ground_state": {"method": "r²SCAN+rVV10", "program": "dft", "energy_above_hull_meV_per_atom": 91, "magnetic_order": "antiferromagnetic"}, "notes_on_the_results": {"notes": ["By Löwdin's projections, V1's d orbitals hold 3.81 electrons, and dxy + dx²−y² − (dxz + dyz)/2 − dz² is +0.14, with z along the axis of Vzz; V2's d orbitals hold 3.83 electrons, and dxy + dx²−y² − (dxz + dyz)/2 − dz² is +0.27, with z along the axis of Vzz. These counts move charge from anions to cations, so they compare only between sites with like neighbours, and to about 0.03 electron. A positive imbalance makes Vzz more positive, but uneven p orbitals, which aren't counted, often outweigh it.", "The remaining notes are on the crystal's structure and ground state.", "The crystal's relaxation began in space group Fddd with 16 atoms in the primitive cell, and didn't keep that symmetry.", "Another structure of this formula, one built by analogy with a form of KCrS₂, in space group R-3m, lies 56 meV per atom below the crystal."]}, "run_times": {"this_property": ["r²SCAN+rVV10 single point with electric field gradients (32 atoms, 60 k-points, spin-polarised): 2.3 min on 16 vCPUs (Intel Xeon).", "r²SCAN+rVV10 single point (32 atoms, 60 k-points, spin-polarised): 2.5 min on 16 vCPUs (Intel Xeon).", "Together these used 78 vCPU-minutes."]}}